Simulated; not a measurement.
{"formula": "Mg6CrS8", "space_group": "Fm-3m", "property": "magnetocrystalline anisotropy and orbital moments", "method": {"name": "r²SCAN with spin–orbit coupling, by second variation with a local stand-in for r²SCAN's exchange–correlation kernel in the spins' response", "program": "dft", "known_error": "We haven't tested its orbital moments against measurements."}, "notes": ["These values belong to the calculated collinear order, which may well not be the real one, and another order would have others.", "Orbital moments are means over a site's atoms, within atomic spheres, in second variation, and positive where parallel to the atom's spin.", "The finest k-mesh has 125 points, with 153 empty bands and a smearing of 0.1 eV.", "An element's sites are numbered as they come in the structure.", "The remaining notes are on the crystal's structure and ground state.", "Without a U, r²SCAN can turn an insulating sulfide or selenide with moments into a metal, as r²SCAN did GaV₄S₈ in our tests, though most such metals had no gap in HSE06 either.", "r²SCAN can give a metal moments that are too large, or that the real one lacks, and can choose the wrong order."], "caution": "The crystal's structure or ground state is in some doubt; see the notes after the results.", "structure": {"cell": {"a": 10.315}, "sites": [["Mg", "24d", 0, 0.25, 0.25], ["Cr", "4a", 0, 0, 0], ["S", "8c", 0.25, 0.25, 0.25], ["S", "24e", 0.2359, 0, 0]], "relaxed_in": "r²SCAN", "starting_structure": "a calculated one from the Alexandria database"}, "values": {"anisotropy_constant_MJ_per_m3": null, "spin_magnetisation_T": 0.1, "orbital_moments_μB": {"spins along a": {"Cr": -0.032, "S2": 0.003}}}, "ground_state": {"method": "r²SCAN", "program": "dft", "energy_above_hull_meV_per_atom": 71, "magnetic_order": "ferromagnetic", "kind_of_order_is_decided_in_this_method": false}, "notes_on_the_results": {"notes": ["Spin–orbit coupling is added to the collinear state by second variation. In r²SCAN the spin moments within atomic spheres are Cr 2.66, S2 −0.06 μB.", "The crystal and its order are cubic, so to second order in the coupling no direction is favoured. The fourth-order constant that is left isn't calculated. In a metal it is usually some hundredths of a MJ/m³, but can be much more where an atom has a large orbital moment.", "The remaining notes are on the crystal's structure and ground state.", "The magnetic order is undecided, since the lowest states are too close to rank with confidence.", "The ground state's Fermi level lies about 0.2 eV below a gap of about 2.1 eV, with 1 hole between them for every 15 atoms."]}, "run_times": {"this_property": ["r²SCAN single point with force-theorem magnetic anisotropy (15 atoms, 5×5×5 k-mesh, spin-polarised): 56 s on 4 vCPUs (AMD EPYC)."]}}